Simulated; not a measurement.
{"formula": "Ru2WAl", "space_group": "P4/mmm", "property": "orbital make-up of the electronic states", "method": {"name": "r²SCAN, with Löwdin's projections of the states", "program": "our DFT code", "known_error": "In our tests on 61 crystals, our DFT code and VASP agreed within 0.05 eV on a centre and 1 point on a share nine times in ten, but another choice of orbitals often changes a share by 10 to 60% of itself, and typically moves a centre by 0.1 eV, or by 0.3 for an early metal's d and 0.7 for a metal's p."}, "notes": ["Our DFT code projects the states on free atoms' orbitals, made orthogonal by Löwdin's method, and our own script averages over energy, so counts and shares are approximate.", "A shell's centre is the mean energy of the middle 80% of its filled states, over all its element's atoms, and its marks are the means around their 10% and 90% points. Its count includes its share of the bonds, so a formally empty shell has one too.", "Energies are from the Fermi level, and states are counted down to −12 eV, or −17 for W 5d and Al 3p. A shell may have gaps between its marks, so its centre is a mean and needn't be a level. Weight in a distant band can pull a mark far out, and the centre too.", "Densities of states are of both spins, and are converged to about 5%, except beside narrow peaks and in dips. Those at the Fermi level are averaged over about 0.1 eV, so beside a steep edge they take in its tail.", "The rest of the states lies in shells that aren't named, such as most elements' outer s, or in no orbital, as between the atoms. Most metals' empty p shells aren't projected on, so their neighbours' counts and shares take in part of that weight.", "These states are calculated without spin–orbit coupling, which would split W 5d."], "structure": {"cell": {"a": 2.983, "c": 6.272}, "sites": [["Ru", "2g", 0, 0, 0.2608], ["W", "1c", 0.5, 0.5, 0], ["Al", "1d", 0.5, 0.5, 0.5]], "relaxed_in": "r²SCAN", "starting_structure": "a calculated one from the Alexandria database"}, "values": {"filled_shells": {"Ru 4d": {"electrons_per_atom": 7.4, "centre_eV": -3.22, "lower_mark_eV": -5.6, "upper_mark_eV": -1.3}, "W 5d": {"electrons_per_atom": 4.7, "centre_eV": -3.5, "lower_mark_eV": -5.8, "upper_mark_eV": -0.6}, "Al 3p": {"electrons_per_atom": 2.1, "centre_eV": -4.26, "lower_mark_eV": -7.5, "upper_mark_eV": -1.4}}, "states_at_the_fermi_level_per_eV_per_atom": 0.52, "mean_states_per_eV_per_atom_in_ranges_from_the_fermi_level": {"−1.5 to 0 eV": 0.55, "−0.3 to 0 eV": 0.52, "0 to 0.3 eV": 0.54, "0 to 1.5 eV": 0.68}, "shares_at_the_fermi_level_percent": {"W 5d": 46, "Ru 4d": 45, "Al 3p": 3, "the rest": 6}, "states_at_the_fermi_level_per_eV_per_atom_of_its_element": {"Ru 4d": 0.47, "W 5d": 0.96, "Al 3p": 0.056}}, "ground_state": {"method": "r²SCAN", "program": "our DFT code", "energy_above_hull_meV_per_atom": 45, "magnetic_order": "none"}, "notes_on_the_results": {"notes": ["Within 1.5 eV of the Fermi level the density of states, per eV and atom and averaged over about 0.1 eV, is highest (1.28) at +1.45 eV. Within 1.5 eV of the Fermi level it is lowest (0.31) at −0.85 eV."]}, "run_times": {"this_property": ["Our DFT code, r²SCAN single point with density of states (4 atoms, 864 k-points, 5,324-point k-mesh for the density of states): 17 s on 4 vCPUs (AMD EPYC)."]}}